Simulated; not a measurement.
{"formula": "Na3As", "space_group": "P6_3/mmc", "property": "point defect", "of": {"defect": "Se on As's site"}, "method": {"name": "r²SCAN supercell at one k-point, searched from several starting structures in PBEsol, corrected for its size, and set against HSE06's band edges", "program": "VASP 6.6.1, with our DFT code for the band edges and the permittivity, and pydefect 0.10.1 for the correction"}, "notes": ["Charges from +1 to −1 were calculated, in a supercell of 48 atoms whose images lie 10.1 Å apart. There, at one mean-value k-point, away from Γ, VASP relaxed ten defect structures with PBEsol, and then, with r²SCAN, the best at each charge that the defect held. A relaxation stops, often at its first step in the second functional, once it is predicted to gain under 4 meV more in the first or 8 meV in the second, and that gain is counted. One that runs out of steps may have up to 50 meV left. The size correction (after Kumagai and Oba) uses a static permittivity of 12.2 to 13.4 by axis.", "Aligned by the mean electrostatic potential, HSE06's valence-band top lies 0.23 eV below r²SCAN's, and its conduction-band bottom 0.18 eV below r²SCAN's, whose gap is 0.69 eV with the supercell's settings. Unless it is said below, a deep level stays put while those edges move, so its depth changes by that edge's shift.", "Only the nearest neighbours are listed, so longer bonds may be left out."], "caution": "Some of these results are doubtful; see the notes after them.", "values": {"host_band_gap_eV": 0.74, "stable_charges": [1, 0], "further_charges_may_be_stable": true, "transition_levels": [{"charges": "+1/0", "above_valence_band_eV": 0.73, "below_conduction_band_eV": 0.01, "kind": "shallow donor"}], "formation_energy_with_fermi_level_at_valence_band_top_eV": {"+1": -0.74, "0": -0.01}, "formation_energy_with_fermi_level_in_mid_gap_eV": -0.37, "growth_for_these_energies": {"favours_the_defect": "most", "chemical_potentials_from_elements_at_0_K_eV": {"Se": -3.8, "As": -2.21}, "in_equilibrium_with": ["elemental Na", "solid Na₂Se from the Materials Project"]}}, "structure": {"cell": {"a": 5.04, "c": 8.976}, "sites": [["Na", "2b", 0, 0, 0.25], ["Na", "4f", "1/3", "2/3", 0.5808], ["As", "2c", "1/3", "2/3", 0.25]], "relaxed_in": "r²SCAN", "starting_structure": "a calculated one from the Materials Project"}, "ground_state": {"method": "r²SCAN", "program": "our DFT code", "energy_above_hull_meV_per_atom": 0, "magnetic_order": "none"}, "notes_on_the_results": {"notes": ["The level (+1/0) is shallow: no deeper state of its electron was found by a search that began in PBEsol, and a hydrogen-like model with a calculated band mass of 0.12 free-electron masses binds it by under 0.01 eV.", "At a charge of +1, it has 11 Na at 2.91 to 3.44 Å, where As had 11 Na at 2.91 to 3.28 Å.", "At a charge of −1 the extra electrons spread widely from each of the search's usual starting structures that settled in PBEsol, whose conduction band lies too low. So four distorted starting structures were relaxed again at a k-point where that band lies 0.32 eV higher. None gave a settled structure with those electrons localised in the gap. A DX centre isn't ruled out.", "With the Fermi level at the valence-band top, the formation energy is 2.89 eV at a charge of −1. By these runs that charge is never stable, and in a larger cell the defect may not keep it.", "When neutral it costs about nothing, so it mixes freely with the host.", "The remaining notes are on the crystal's structure and ground state.", "At its size, the gap in r²SCAN is typically 20 to 40% too narrow, by our tests, and can be under half the real one."], "on_the_method": {"known_error": "Twenty donors' levels were 0.15 eV from measured ones on average, but the seven deeper than 0.1 eV were 0.4 off and the worst 1.4; formation energies were 0.5 eV off for Schottky and Frenkel pairs, nearly all in halides, and a like calculation of neutral oxygen vacancies was 0.8 eV off."}}, "run_times": {"this_property": ["Our DFT code, r²SCAN single point (8 atoms, 75 k-points): 5 s on 4 vCPUs (Intel Xeon).", "Our DFT code, HSE06 single point with band energies (8 atoms, 81 k-points, bands at 1 k-point): 29 s on 16 vCPUs (Intel Xeon).", "Our DFT code, r²SCAN single point with band energies (8 atoms, 144 k-points, bands at 4 k-points): 8 s on 4 vCPUs (Intel Xeon).", "Our DFT code, r²SCAN DFPT Γ-point phonons, permittivity and Born charges with their ground state (8 atoms, 320 k-points, further k-points of its own for the field's response): 54 s on 16 vCPUs (Intel Xeon).", "pydefect, finite-size charge corrections, 10 runs: 2 to 3 s each on 4 vCPUs (AMD EPYC), summing to 21 s.", "Its runs, timed or not, include those on the perfect crystal, and any on an element, but not those behind its hull of competing phases."]}}